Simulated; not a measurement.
{"formula": "NaIr2P2", "space_group": "I4/mmm", "property": "vacancy", "of": {"defect": "Ir vacancy", "charge": 0}, "method": {"name": "r²SCAN supercell, relaxed in a fixed cell", "program": "our DFT code", "known_error": "In 25 pure metals the vacancy's energy was 0.3 eV from the measured one on average and up to 1.1 eV off; no alloy or metallic compound was checked, and of magnetic compounds only two oxides, whose O vacancies were 0.3 and 0.9 eV too high."}, "notes": ["It is in a supercell of 60 atoms that repeats every 11.1 Å.", "In the compound the chemical potential of Ir is at most its element's, and wherever it is lower, the vacancy costs less by as much.", "The values leave out spin–orbit coupling."], "values": {"formation_energy_with_its_atom_put_in_its_element_eV": 1.19, "the_same_with_no_atom_moved_eV": 1.71, "element_as": "fcc Ir (space group Fm-3m)", "change_of_net_moment_muB": 0.0}, "structure": {"cell": {"a": 3.923, "c": 11.875}, "sites": [["Na", "2a", 0, 0, 0], ["Ir", "4d", 0, 0.5, 0.25], ["P", "4e", 0, 0, 0.358]], "relaxed_in": "r²SCAN", "starting_structure": "a calculated one, made by putting other elements into a structure from the Materials Project or the Crystallography Open Database and relaxing it with the learned potential PET-OMat"}, "ground_state": {"method": "r²SCAN", "program": "our DFT code", "energy_above_hull_meV_per_atom": 35, "magnetic_order": "none"}, "repeats": [{"of": "a vacancy", "report": ["Vacancy of Ir, by VASP in r²SCAN, with the atoms where our DFT code left them: 1.20 eV, against fcc Ir (space group Fm-3m). VASP was run without spin, since the first relaxation ended with no moment, so it doesn't check the moment.", "It ran on the relaxation's k-points, where it gave 1.20 eV, and takes the first calculation's correction for finer ones. Its own bands weren't checked for crowding by electrons or holes.", "The repeat keeps the first calculation's atoms and supercell, so it doesn't show whether a lower form was missed, or test the supercell's size."]}], "notes_on_the_results": {"notes": ["Relaxing moves the nearest atoms: 4 P by 0.18 Å inwards; 4 Ir by 0.01 Å inwards on average.", "A learned potential (PET-OMat) gave DFT its first guess, and found no other low minimum by pushing the atoms around this vacancy."]}, "run_times": {"this_property": ["The learned potential PET-OMat, relaxations of a supercell with a vacancy (59 atoms, 1 defect position): 30 s on 16 vCPUs (AMD EPYC).", "Our DFT code, r²SCAN relaxation in a fixed cell, 2 runs (16 k-points): 15 s (60 atoms, 4 steps) and 22 s (59 atoms, 5 steps) on 16 vCPUs (AMD EPYC).", "Our DFT code, r²SCAN single point, 5 runs: from 19 s (59 atoms, 16 k-points) to 75 s (59 atoms, 144 k-points) on 16 vCPUs, summing to 3.2 min.", "Our DFT code, r²SCAN single point (5 atoms, 192 k-points): 7 s on 4 vCPUs (Intel Xeon).", "Together these used 70 vCPU-minutes.", "Its runs, timed or not, include those on the perfect crystal, but not any shared ones behind its element's energy."]}}